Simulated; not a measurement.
{"formula": "C16H32Cl2Ga2N2O2", "space_group": "P-1", "property": "relaxed structure and formation energy", "method": {"name": "r²SCAN+rVV10", "program": "dft", "known_error": "On molecular and organic crystals with hydrogen in our tests, none with a Hubbard U, it put 14 formation energies 0.1 eV per atom below their measured enthalpies, and made volumes 5% too small, on average. Its competing phases and elements may have used any of our builds. Put on one zero, their energies agreed within 0.13 meV per atom in nine of ten, but about one magnetic run in fifty ended in another state."}, "notes": ["The hull is built from a list of measured and predicted phases of these elements, in the same method. Most of those were relaxed by a learned potential and then loosely by DFT, which in a few left the potential's cell as it was.", "The formation energy leaves out zero-point energy, which matters with so much hydrogen, and in our tests those of compounds rich in N–H bonds lay 0.06 to 0.19 eV per atom below their measured enthalpies.", "The cohesive energy is relative to free atoms, and not to free molecules.", "An organic compound can lie far above the hull and still keep, since its bonds change only over high barriers.", "The groups are judged by their atoms' distances, and leave out bonds to metals.", "A label such as H1 counts that element's sites, in the structure's order.", "Our list of phases has no other structure of this formula, so none was compared.", "In a crystal of molecules, the gap in r²SCAN+rVV10 was typically 35 to 45% narrower than by G₀W₀ in our tests."], "structure": {"cell": {"a": 6.752, "b": 7.148, "c": 11.464, "alpha": 81.4, "beta": 87.57, "gamma": 76.3}, "sites": [["N", "2i", 0.071, 0.2333, 0.439], ["H", "2i", 0.0595, 0.7699, 0.1214], ["H", "2i", 0.0849, 0.8617, 0.4103], ["H", "2i", 0.1374, 0.3417, 0.7211], ["H", "2i", 0.1448, 0.271, 0.0624], ["H", "2i", 0.1739, 0.0181, 0.5769], ["H", "2i", 0.2119, 0.2145, 0.4005], ["H", "2i", 0.1565, 0.839, 0.7532], ["H", "2i", 0.1539, 0.8657, 0.9034], ["H", "2i", 0.2602, 0.5906, 0.0698], ["H", "2i", 0.2778, 0.5609, 0.462], ["H", "2i", 0.3135, 0.7341, 0.1717], ["H", "2i", 0.3515, 0.2625, 0.9606], ["H", "2i", 0.2307, 0.6317, 0.8604], ["H", "2i", 0.2954, 0.0449, 0.0329], ["H", "2i", 0.3426, 0.7006, 0.5617], ["H", "2i", 0.3726, 0.4463, 0.6031], ["Ga", "2i", 0.4822, 0.1857, 0.1745], ["C", "2i", 0.0165, 0.4682, 0.6935], ["C", "2i", 0.0325, 0.0792, 0.528], ["C", "2i", 0.0652, 0.6076, 0.6036], ["C", "2i", 0.1688, 0.5122, 0.2464], ["C", "2i", 0.1997, 0.6616, 0.1462], ["C", "2i", 0.2999, 0.1929, 0.0441], ["C", "2i", 0.2768, 0.5768, 0.5554], ["C", "2i", 0.2371, 0.784, 0.8362], ["O", "2i", 0.3205, 0.3664, 0.2763], ["Cl", "2i", 0.4772, 0.9236, 0.316]], "relaxed_in": "r²SCAN+rVV10", "before_relaxation": {"source": "a measured one from the Crystallography Open Database", "space_group": "P-1", "cell": {"a": 6.96, "b": 7.318, "c": 11.765, "alpha": 80.04, "beta": 88.92, "gamma": 75.35}, "sites": [["N", "2i", 0.062, 0.2306, 0.4397], ["H", "2i", 0.0543, 0.7681, 0.1451], ["H", "2i", 0.0657, 0.8748, 0.4178], ["H", "2i", 0.1265, 0.3511, 0.7076], ["H", "2i", 0.1328, 0.2221, 0.084], ["H", "2i", 0.161, 0.0118, 0.5706], ["H", "2i", 0.164, 0.215, 0.4089], ["H", "2i", 0.2121, 0.8053, 0.7607], ["H", "2i", 0.2127, 0.8375, 0.8918], ["H", "2i", 0.2137, 0.6118, 0.0893], ["H", "2i", 0.2679, 0.5756, 0.4693], ["H", "2i", 0.2843, 0.7192, 0.182], ["H", "2i", 0.2855, 0.2848, 0.9912], ["H", "2i", 0.2974, 0.6273, 0.8617], ["H", "2i", 0.301, 0.0622, 0.0365], ["H", "2i", 0.3367, 0.6764, 0.5661], ["H", "2i", 0.3576, 0.4501, 0.5906], ["Ga", "2i", 0.4512, 0.1899, 0.1833], ["C", "2i", 0.0274, 0.4681, 0.6873], ["C", "2i", 0.0343, 0.074, 0.5272], ["C", "2i", 0.0713, 0.6082, 0.6004], ["C", "2i", 0.1479, 0.5124, 0.2547], ["C", "2i", 0.1776, 0.6661, 0.1596], ["C", "2i", 0.27, 0.1897, 0.0581], ["C", "2i", 0.2762, 0.5747, 0.5524], ["C", "2i", 0.2849, 0.7644, 0.835], ["O", "2i", 0.295, 0.3614, 0.2819], ["Cl", "2i", 0.4732, 0.9281, 0.3228]]}}, "values": {"formation_energy_eV_per_atom": -0.281, "energy_above_hull_meV_per_atom": 143, "cohesive_energy_eV_per_atom": 4.25, "band_gap_eV": 3.09, "gap_is_direct": false, "least_direct_gap_eV": 3.19, "density_g_per_cm3": 1.55, "volume_Å3_per_atom": 9.49, "magnetic_order": "none", "covalent_groups_of_non_metals_per_formula_unit": {"C12H20N2O2": 1, "CH3": 4}, "dimensions_of_bonding": 0, "is_polar": false, "nearest_neighbours_Å": {"N–H": 1.02, "H–C": 1.08, "C–O": 1.29, "N–C": 1.32, "Ga–C": 1.95, "Ga–Cl": 2.29}, "neighbours": {"N": "1 H at 1.02 Å and 2 C at 1.32 and 1.45 Å (C–N–C 126°)", "H1, H2, H3, H4, H5, H7, H8, H9, H10, H11, H12, H13, H14, H15 and H16": "1 C at 1.08 to 1.09 Å", "H6": "1 N at 1.02 Å, facing 1 O at 1.89 Å (N–H···O 132°)", "Ga": "2 C at 1.95 and 1.96 Å, 1 O at 1.97 Å and 1 Cl at 2.29 Å [GaC₂OCl, with angles of 91 to 128°]", "C1": "1 H at 1.08 Å and 2 C at 1.39 and 1.41 Å (C–C–C 125°)", "C2": "2 H at 1.09 Å (108° apart), 1 N at 1.45 Å and 1 C at 1.54 Å (N–C–C 111°)", "C3": "1 N at 1.32 Å and 2 C at 1.41 and 1.49 Å", "C4": "1 O at 1.29 Å and 2 C at 1.39 and 1.49 Å", "C5 and C7": "3 H at 1.09 Å and 1 C at 1.49 Å", "C6 and C8": "3 H at 1.09 Å and 1 Ga at 1.95 to 1.96 Å", "O": "1 C at 1.29 Å and 1 Ga at 1.97 Å (C–O–Ga 128°)", "Cl": "1 Ga at 2.29 Å"}, "lowest_mixture_of_other_formulas": [{"formula": "CH4", "space_group": "I-43m", "share_of_atoms": 0.58, "formation_energy_eV_per_atom": -0.258, "structure_is_from": "the Materials Project"}, {"formula": "Ga(NH3)3Cl3", "space_group": "P-1", "share_of_atoms": 0.191, "formation_energy_eV_per_atom": -0.766, "structure_is_by_analogy": true}, {"formula": "C", "share_of_atoms": 0.17}, {"formula": "Ga2O3", "space_group": "C2/m", "share_of_atoms": 0.059, "formation_energy_eV_per_atom": -2.147, "structure_is_from": "the Materials Project"}], "energy_above_that_mixture_meV_per_atom": 143}, "measured": ["The calculation began from the structure of COD 7019433 (Aprile et al., Dalton transactions, 2012, doi:10.1039/c2dt30375b)."], "notes_on_the_results": {"notes": ["DFT reaches this structure both by itself and after a learned potential has taken the relaxation's first steps. No distortion of lower symmetry was looked for, except any that an order of spins or orbitals brings, so the crystal may be unstable against one.", "Its volume ends 7% smaller than in the measured structure from which it began. The calculation leaves out thermal and zero-point expansion.", "The strongest bonds, judged by their lengths, form separate Ga₂C₁₆O₂N₂H₃₂Cl₂ groups, and the shortest contact between those is H–H at 2.24 Å. Between atoms other than H it is C–C at 3.23 Å.", "The formation energy is relative to N₂ molecules, H₂ molecules, α-Ga, graphite, O₂ molecules and Cl₂ molecules.", "No moments survive from a start with parallel spins.", "The band gap is indirect, from the zone-boundary point k = (0.5, 0, 0) to the zone-boundary point k = (0.5, 0.5, 0.5). The least direct gap lies at the zone-boundary point k = (0.5, 0.5, 0.5). Here k is in the reciprocal axes of the conventional cell."]}, "run_times": {"relaxation_and_ground_state": ["The learned potential PET-MAD, first guess at the structure, which DFT may not use (56 atoms): 39 s on 4 vCPUs (AMD EPYC).", "r²SCAN+rVV10 single point, 2 runs (56 atoms, 18 k-points, spin-polarised): 14 s each on 16 vCPUs (AMD EPYC).", "r²SCAN+rVV10 relaxation, 3 runs (56 atoms): from 23 s (12 k-points, 12 steps) to 47 s (18 k-points, 16 steps) on 16 vCPUs (AMD EPYC), summing to 98 s.", "r²SCAN+rVV10 single point with band energies, 2 runs (56 atoms, 18 k-points): 14 s (bands at 38 k-points) and 23 s (bands at 104 k-points) on 16 vCPUs (AMD EPYC).", "Together these used 46 vCPU-minutes."]}}